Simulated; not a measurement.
{"series": "Ions by the loss of CNMe from M(CO)5(CNMe), in the gas", "what_changes": "the central atom, M", "about": "These values are gathered from the members' own records, and the series may have further members that aren't given here. A pair of members is compared in the methods that have both. The methods disagree on it if two put it in opposite orders, each by more than any stated margin, and it's otherwise too close to tell if one is within that margin. Signs are counted likewise. A percentage is null where the mean size is within the margin. Agreement between methods doesn't show that they're right.", "quantities": [{"quantity": "the threshold at 0 K of dissociative attachment, with the electron on what is lost, in eV", "methods_and_checks": ["A threshold is the least energy that an electron has to bring for the parts at rest, with no barrier or resonance calculated, and a negative one means that the step gives out energy. Single points in PySCF, in a triple-zeta basis with diffuse functions (quadruple zeta for CCSD(T)), on ωB97X-D3(BJ) structures, with a shared spin–orbit shift and, unless the value is vertical, zero-point energy. A member may never have been made. Each ion has the lowest form that any start reached. Other isomers weren't searched for, and may lie lower. Thresholds of attachment aren't checked against measurements."], "members": [{"member": "e⁻ + Cr(CO)5(CNMe) → Cr(CO)5 + CNMe⁻ (as loosely held pieces)", "note": "CNMe⁻ has 1 stretched or broken N–C bond (3.40 Å). Without the long bond, its pieces are CN (Hirshfeld charge -0.92) and CH3 (Hirshfeld charge -0.08). So this value isn't comparable with an intact ion's.", "ωB97M-V": 2.03, "PBE0-D3(BJ)": 2.36, "r²SCAN-D4": 2.17, "B2GP-PLYP-D3(BJ)": 2.46}, {"member": "e⁻ + Mo(CO)5(CNMe) → Mo(CO)5 + CNMe⁻ (as loosely held pieces)", "note": "CNMe⁻ has 1 stretched or broken N–C bond (3.40 Å). Without the long bond, its pieces are CN (Hirshfeld charge -0.92) and CH3 (Hirshfeld charge -0.08). So this value isn't comparable with an intact ion's.", "ωB97M-V": 2.0, "PBE0-D3(BJ)": 2.25, "r²SCAN-D4": 2.01, "B2GP-PLYP-D3(BJ)": 2.18}, {"member": "e⁻ + W(CO)5(CNMe) → W(CO)5 + CNMe⁻ (as loosely held pieces)", "note": "CNMe⁻ has 1 stretched or broken N–C bond (3.40 Å). Without the long bond, its pieces are CN (Hirshfeld charge -0.92) and CH3 (Hirshfeld charge -0.08). So this value isn't comparable with an intact ion's.", "ωB97M-V": 2.34, "PBE0-D3(BJ)": 2.59, "r²SCAN-D4": 2.36, "B2GP-PLYP-D3(BJ)": 2.5}], "agreement": {"margin": 0.05, "all methods": {"on_each_member's_sign": {"agree": 3, "disagree": 0}, "on_each_pair's_order": {"agree": 1, "disagree": 0, "too_close_to_tell": 2}}, "PBE0-D3(BJ) against ωB97M-V": {"on_each_member's_sign": {"agree": 3, "disagree": 0}, "on_each_pair's_order": {"agree": 2, "disagree": 0, "too_close_to_tell": 1}, "mean_difference": 0.277, "mean_absolute_difference_as_percent_of_the_mean_size": 13.0, "mean_absolute_difference_in_changes_between_members_as_percent_of_their_mean_size": 23.5}, "r²SCAN-D4 against ωB97M-V": {"on_each_member's_sign": {"agree": 3, "disagree": 0}, "on_each_pair's_order": {"agree": 2, "disagree": 0, "too_close_to_tell": 1}, "mean_difference": 0.0567, "mean_absolute_difference_as_percent_of_the_mean_size": 2.7, "mean_absolute_difference_in_changes_between_members_as_percent_of_their_mean_size": 38.2}, "B2GP-PLYP-D3(BJ) against ωB97M-V": {"on_each_member's_sign": {"agree": 3, "disagree": 0}, "on_each_pair's_order": {"agree": 1, "disagree": 0, "too_close_to_tell": 2}, "mean_difference": 0.257, "mean_absolute_difference_as_percent_of_the_mean_size": 12.1, "mean_absolute_difference_in_changes_between_members_as_percent_of_their_mean_size": 79.4}}}, {"quantity": "the threshold at 0 K of dissociative ionisation, in eV", "methods_and_checks": ["A threshold is the least energy that an electron has to bring for the parts at rest, with no barrier or resonance calculated, and a negative one means that the step gives out energy. Single points in PySCF, in a triple-zeta basis with diffuse functions (quadruple zeta for CCSD(T)), on ωB97X-D3(BJ) structures, with a shared spin–orbit shift and, unless the value is vertical, zero-point energy. A member may never have been made. Each ion has the lowest form that any start reached. Other isomers weren't searched for, and may lie lower. The check that follows covers only the members that are marked as within it. On 16 measured thresholds of dissociative ionisation (of halomethanes, three hydrides and three carbonyls), ωB97M-V is off by a mean of 0.25 eV (2.1%), which passes the limit of 3% that was set beforehand, as do its trends."], "members": [{"member": "e⁻ + Cr(CO)5(CNMe) → Cr(CO)5⁺ + CNMe + 2 e⁻", "note": "It's within the check. The methods disagree on the spin of Cr(CO)5⁺: the quartet is lower in ωB97M-V, by up to 0.03 eV. The relaxed Cr(CO)5⁺ is taken as the doublet in every method. ωB97M-V lies 0.77 eV outside the other functionals' range for this value, so the main value is unsure. In smaller compounds of transition metals where it did so, CCSD(T) usually lay towards the others. Its own record has more doubts.", "ωB97M-V": 9.25, "PBE0-D3(BJ)": 10.02, "r²SCAN-D4": 10.44, "B2GP-PLYP-D3(BJ)": 11.15}, {"member": "e⁻ + Mo(CO)5(CNMe) → Mo(CO)5⁺ + CNMe + 2 e⁻", "note": "ωB97M-V lies 0.61 eV outside the other functionals' range for this value, so the main value is unsure. In smaller compounds of transition metals where it did so, CCSD(T) usually lay towards the others.", "ωB97M-V": 9.62, "PBE0-D3(BJ)": 10.23, "r²SCAN-D4": 10.41, "B2GP-PLYP-D3(BJ)": 10.41}, {"member": "e⁻ + W(CO)5(CNMe) → W(CO)5⁺ + CNMe + 2 e⁻", "note": "ωB97M-V lies 0.61 eV outside the other functionals' range for this value, so the main value is unsure. In smaller compounds of transition metals where it did so, CCSD(T) usually lay towards the others.", "ωB97M-V": 10.01, "PBE0-D3(BJ)": 10.62, "r²SCAN-D4": 10.79, "B2GP-PLYP-D3(BJ)": 10.72}], "agreement": {"margin": 0.05, "all methods": {"on_each_member's_sign": {"agree": 3, "disagree": 0}, "on_each_pair's_order": {"agree": 1, "disagree": 2}}, "PBE0-D3(BJ) against ωB97M-V": {"on_each_member's_sign": {"agree": 3, "disagree": 0}, "on_each_pair's_order": {"agree": 3, "disagree": 0}, "mean_difference": 0.663, "mean_absolute_difference_as_percent_of_the_mean_size": 6.9, "mean_absolute_difference_in_changes_between_members_as_percent_of_their_mean_size": 21.1}, "r²SCAN-D4 against ωB97M-V": {"on_each_member's_sign": {"agree": 3, "disagree": 0}, "on_each_pair's_order": {"agree": 2, "disagree": 0, "too_close_to_tell": 1}, "mean_difference": 0.92, "mean_absolute_difference_as_percent_of_the_mean_size": 9.6, "mean_absolute_difference_in_changes_between_members_as_percent_of_their_mean_size": 53.9}, "B2GP-PLYP-D3(BJ) against ωB97M-V": {"on_each_member's_sign": {"agree": 3, "disagree": 0}, "on_each_pair's_order": {"agree": 1, "disagree": 2}, "mean_difference": 1.13, "mean_absolute_difference_as_percent_of_the_mean_size": 11.8, "mean_absolute_difference_in_changes_between_members_as_percent_of_their_mean_size": 156.6}}}, {"quantity": "the threshold at 0 K of dissociative attachment, with the electron on what remains, in eV", "methods_and_checks": ["A threshold is the least energy that an electron has to bring for the parts at rest, with no barrier or resonance calculated, and a negative one means that the step gives out energy. Single points in PySCF, in a triple-zeta basis with diffuse functions (quadruple zeta for CCSD(T)), on ωB97X-D3(BJ) structures, with a shared spin–orbit shift and, unless the value is vertical, zero-point energy. A member may never have been made. Each ion has the lowest form that any start reached. Other isomers weren't searched for, and may lie lower. Thresholds of attachment aren't checked against measurements."], "members": [{"member": "e⁻ + Cr(CO)5(CNMe) → Cr(CO)5⁻ + CNMe", "note": "In the reference determinant of B2GP-PLYP-D3(BJ), Cr(CO)5⁻ is a mixture of spins (⟨S²⟩ is 1.06, against 0.75 for a pure doublet), which makes B2GP-PLYP-D3(BJ) less sure.", "ωB97M-V": -0.08, "PBE0-D3(BJ)": -0.17, "r²SCAN-D4": -0.35, "B2GP-PLYP-D3(BJ)": 0.49}, {"member": "e⁻ + Mo(CO)5(CNMe) → Mo(CO)5⁻ + CNMe", "ωB97M-V": -0.01, "PBE0-D3(BJ)": -0.07, "r²SCAN-D4": -0.22, "B2GP-PLYP-D3(BJ)": 0.05}, {"member": "e⁻ + W(CO)5(CNMe) → W(CO)5⁻ + CNMe", "ωB97M-V": 0.04, "PBE0-D3(BJ)": 0.01, "r²SCAN-D4": -0.12, "B2GP-PLYP-D3(BJ)": 0.17}], "agreement": {"margin": 0.05, "all methods": {"on_each_member's_sign": {"agree": 0, "disagree": 2, "too_close_to_tell": 1}, "on_each_pair's_order": {"agree": 0, "disagree": 2, "too_close_to_tell": 1}}, "PBE0-D3(BJ) against ωB97M-V": {"on_each_member's_sign": {"agree": 1, "disagree": 0, "too_close_to_tell": 2}, "on_each_pair's_order": {"agree": 2, "disagree": 0, "too_close_to_tell": 1}, "mean_difference": -0.06, "mean_absolute_difference_as_percent_of_the_mean_size": null, "mean_absolute_difference_in_changes_between_members_as_percent_of_their_mean_size": 50.0}, "r²SCAN-D4 against ωB97M-V": {"on_each_member's_sign": {"agree": 1, "disagree": 0, "too_close_to_tell": 2}, "on_each_pair's_order": {"agree": 2, "disagree": 0, "too_close_to_tell": 1}, "mean_difference": -0.213, "mean_absolute_difference_as_percent_of_the_mean_size": null, "mean_absolute_difference_in_changes_between_members_as_percent_of_their_mean_size": 91.7}, "B2GP-PLYP-D3(BJ) against ωB97M-V": {"on_each_member's_sign": {"agree": 0, "disagree": 1, "too_close_to_tell": 2}, "on_each_pair's_order": {"agree": 0, "disagree": 2, "too_close_to_tell": 1}, "mean_difference": 0.253, "mean_absolute_difference_as_percent_of_the_mean_size": null, "mean_absolute_difference_in_changes_between_members_as_percent_of_their_mean_size": 425.0}}}]}